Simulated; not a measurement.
{"formula": "RbTbSe2", "space_group": "R-3m", "property": "relaxed structure and ground state", "method": {"name": "PBE", "program": "our DFT code", "in_general": "The crystal is relaxed with density functional theory in our DFT code, a plane-wave PAW code, using PBE, a GGA functional, with spin. DFT starts from a learned potential's guess (PET-MAD or PET-OMat) where that lies near the starting structure, and from the starting structure too where the guess goes far. A few collinear magnetic orders are tried wherever a moment survives, and the relaxation keeps the starting symmetry unless such an order lowers it. All this is at 0 K, for perfectly ordered crystals, without zero-point energy, spin–orbit coupling, a Hubbard U or long-range dispersion forces.", "caveats": ["Holding 4f in the core can leave false steps in formation energy against La and Lu, which keep it in the valence. We haven't measured them in PBE. A frozen 4f shell overstates the lanthanides' contraction. In our r²SCAN tests against measured cells, insulators' volumes were typically 2% too large with Pr or Nd and 1 to 2% too small with Dy to Tm, against 0.5% too large with Y, La or Lu.", "Our PAW files hold the 4f electrons of Tb in the core, as those of a trivalent ion, so its 4f moments and levels are left out unless a method treats that shell by name."]}, "notes": ["Tb is calculated as trivalent, with its 4f electrons held in the core, so their moment and levels are left out. Its PAW file is pslibrary's, regenerated by Quantum ESPRESSO 7.5's atomic code with an added f projector that was set by agreement with VASP.", "Holding 4f in the core can leave false steps in formation energy against La and Lu, which keep it in the valence. We haven't measured them in PBE. A frozen 4f shell overstates the lanthanides' contraction. In our r²SCAN tests against measured cells, insulators' volumes were typically 2% too large with Pr or Nd and 1 to 2% too small with Dy to Tm, against 0.5% too large with Y, La or Lu."], "values": {"volume_Å3_per_atom": 31.41, "density_g_per_cm3": 5.32, "formation_energy_eV_per_atom": -1.746, "band_gap_eV": 1.94, "least_direct_gap_eV": 2.65, "magnetic_order_without_4f_moments": "none"}, "structure": {"cell": {"a": 4.259, "c": 23.997}, "sites": [["Rb", "3a", 0, 0, 0], ["Tb", "3b", 0, 0, 0.5], ["Se", "6c", 0, 0, 0.232]], "relaxed_in": "PBE", "starting_structure": "a measured one from the Crystallography Open Database", "before_relaxation": {"space_group": "R-3m", "cell": {"a": 4.22, "c": 23.631}, "sites": [["Rb", "3a", 0, 0, 0], ["Tb", "3b", 0, 0, 0.5], ["Se", "6c", 0, 0, 0.2327]]}}, "measured": ["Measured at 153 K: a = 4.220 Å and c = 23.631 Å (Deng et al., Inorganic Chemistry, 2002; COD 4318775). The relaxed volume is 3.4% larger. In the measured cell, the relaxed fractional coordinates put every atom within 0.02 Å of its measured place."], "notes_on_the_results": {"notes": ["Relaxed RbTbSe₂: space group R-3m, 4 atoms in the primitive cell, 31.41 Å³ per atom, 5.32 g/cm³", "Neighbours: Rb has 6 Se at 3.46 Å [RbSe₆ octahedron, angles 76 to 104°]. Tb has 6 Se at 2.92 Å [TbSe₆ octahedron, angles 86 to 94°]. Se has 3 Tb at 2.92 Å and 3 Rb at 3.46 Å.", "Formation energy: −1.746 eV per atom, from bcc Rb (space group Im-3m), hcp Tb (space group P6_3/mmc) and trigonal Se (space group P3_121).", "Magnetism: no moments survive from a start with parallel spins. Tb's 4f moment is left out, since its 4f electrons are held in the core.", "Band gap (PBE): 1.94 eV, indirect, from Γ to the zone-boundary point k = (0, 0.5, 1). The least direct gap is 2.65 eV, at the zone-boundary point k = (0, 0.5, 1). Here k is in the reciprocal axes of the conventional cell."]}, "run_times": {"this_calculation": ["Our DFT code, PBE single point, 2 runs (4 atoms): 3 s (392 k-points) and 4 s (100 k-points, spin-polarised) on 4 vCPUs (AMD EPYC).", "Our DFT code, PBE relaxation (4 atoms, 100 k-points, 5 steps): 9 s on 4 vCPUs (AMD EPYC).", "Our DFT code, PBE single point with band energies, 2 runs (4 atoms, 81 k-points): 2 s (bands at 8 k-points) and 3 s (bands at 50 k-points) on 4 vCPUs (AMD EPYC).", "Together these used 84 vCPU-seconds."]}}